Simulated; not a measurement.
{"material": "amorphous Ga₇₉Ge₂₁ oxide", "nominal_atomic_percent": {"Ga": 30.33, "Ge": 8.06, "O": 61.61}, "how_its_cells_were_made": "The learned potential PET-MAD-S 1.6 cooled 6 melts of about 99 atoms (starting temperature 3200 to 3600 K) at 71 to 80 K/ps, with its pressure corrected to DFT's, to 45% of their starting temperature, and then to 300 K in a few ps. VASP, in r²SCAN+rVV10 without spin, then relaxed each glass's atoms and volume at 0 K. Springs kept the hot anions from pairing. So fast a quench leaves more disorder than a real glass has, and the composition may really crystallise or unmix.", "cell": "Number 1 of 6. One cell's values scatter about the glass's.", "atoms_in_the_cell": {"Ga": 30, "Ge": 8, "O": 61}, "structure": {"method": "A learned potential's quench, last relaxed in r²SCAN+rVV10 by our DFT code.", "cubic_cell_side_angstrom": 10.811, "positions_angstrom": {"Ga": [[4.83, 4.47, 3.29], [7.56, 4.8, 7.64], [4.38, 7.25, 9.43], [6.73, 8.27, 0.12], [0.82, 2.64, 1.02], [3.66, 1.11, 6.8], [4.94, 9.7, 5.67], [2.15, 2.95, 4.28], [8.77, 6.05, 5.34], [1.23, 6.2, 5.46], [5.06, 1.79, 3.87], [10.21, 8.45, 6.59], [6.82, 1.52, 7.56], [5.6, 10.52, 9.47], [7.74, 2.97, 4.78], [5.97, 1.97, 0.76], [0.87, 10.6, 10.34], [8.84, 1.27, 9.69], [3.29, 4.9, 0.43], [2.07, 3.59, 6.99], [2.97, 1.8, 10.03], [8.29, 3.53, 1.31], [1.15, 6.98, 10.61], [6.13, 9.97, 2.38], [10.17, 3.53, 3.37], [6.18, 5.16, 0.11], [4.62, 4.03, 8.27], [9.83, 8.69, 9.57], [5.8, 7.41, 4.39], [7.16, 8.21, 7.53]], "Ge": [[8.45, 8.43, 3.3], [0.13, 6.62, 2.79], [9.87, 1.77, 6.55], [8.21, 10.43, 5.35], [8.8, 6.0, 10.01], [2.37, 9.48, 7.99], [4.13, 6.21, 6.38], [10.73, 3.61, 8.78]], "O": [[1.43, 4.37, 5.3], [5.89, 9.88, 0.45], [0.39, 2.5, 7.42], [2.55, 6.92, 6.49], [7.16, 5.68, 9.27], [5.48, 6.91, 0.12], [3.79, 4.4, 6.6], [5.96, 3.34, 4.32], [5.24, 9.09, 3.82], [3.32, 2.52, 8.28], [7.6, 7.0, 4.11], [5.17, 0.53, 7.75], [1.35, 7.12, 3.9], [6.31, 3.36, 7.77], [1.32, 4.57, 8.42], [3.69, 2.93, 3.31], [9.22, 4.55, 8.78], [10.41, 6.68, 9.59], [8.72, 2.08, 7.86], [3.5, 8.82, 9.11], [0.77, 8.89, 7.71], [8.2, 4.37, 5.91], [10.36, 6.64, 6.15], [0.93, 2.6, 2.99], [7.27, 0.45, 9.04], [10.51, 2.38, 10.01], [5.13, 7.83, 6.13], [8.14, 5.31, 0.72], [8.37, 3.1, 3.09], [6.88, 9.61, 6.23], [6.1, 8.65, 8.98], [4.1, 5.41, 1.96], [4.7, 0.68, 5.2], [0.72, 8.78, 10.54], [9.87, 7.97, 2.41], [9.76, 2.52, 5.01], [4.82, 6.07, 8.05], [4.81, 5.87, 4.63], [3.19, 10.05, 6.54], [1.7, 1.01, 0.57], [8.42, 7.78, 10.44], [7.4, 1.3, 5.68], [0.85, 6.04, 1.33], [5.76, 0.98, 2.38], [2.4, 2.04, 5.85], [8.95, 8.68, 7.92], [2.83, 6.39, 10.24], [4.71, 4.29, 10.1], [6.21, 3.72, 1.4], [7.88, 10.21, 3.58], [9.95, 5.41, 3.73], [2.05, 0.2, 8.92], [10.16, 3.65, 1.42], [7.17, 8.42, 2.02], [9.87, 10.57, 9.98], [9.75, 0.05, 6.22], [7.57, 6.56, 6.82], [4.72, 1.28, 10.41], [9.21, 8.83, 5.04], [7.81, 2.05, 0.26], [2.3, 3.38, 0.16]]}}, "density": {"method": "The volume that VASP's r²SCAN+rVV10 gave after the learned potential's quench.", "known_error": "It was 4% from the measured density (root mean square) in 45 oxide glasses and dense films.", "g_per_cm3": 4.79}, "thermal_conductivity": {"method": "Calculated by the harmonic theory of Allen and Feldman, in r²SCAN+rVV10 without spin, by our plane-wave PAW DFT code. That relaxed the cell's atoms again at its volume, to 0.003 eV/Å, and found its force constants by perturbation theory, at 500 eV and Γ. They were interpolated to 4×4×4 wavevectors, with the long-ranged forces of the Born charges. A mode's diffusivity sums its couplings to the others by the heat flux, and we gave that sum's delta function a Gaussian's standard deviation of 1.2 meV, which is four spacings of the lower half of the modes. The modes have Bose–Einstein statistics, and the structure is frozen at every temperature. Anharmonicity, the long free paths of sound waves, any electrons' heat and a film's interfaces are left out.", "known_error": "It usually reads low, and it failed its check on films. For about 55 bulk oxide glasses at room temperature, it gave a median 0.8 of the measured value, and 0.65 to 1.1 for eight in ten. About a quarter of those were measured as diffusivities, which we multiplied by our own heat capacities. For 19 oxide and nitride films the median was 0.8 too, but that range was 0.5 to 1.6, and it predicted the changes between one laboratory's films no better than assuming none. In–Zn and In–Ga–Zn oxides read 0.45 to 0.75, and no oxide of Hf or Zr could be checked. Other temperatures are nearly unchecked, and the cold values can be much lower still, as Si₃N₄'s was at 100 K.", "at_300_k_w_per_m_k": 0.808, "along_x_y_and_z_at_300_k_w_per_m_k": [0.793, 0.864, 0.767], "by_temperature_w_per_m_k": {"100 K": 0.432, "150 K": 0.583, "200 K": 0.686, "250 K": 0.757, "300 K": 0.808, "400 K": 0.872, "500 K": 0.908, "600 K": 0.929}}, "dielectric_response": {"method": "Perturbation theory in r²SCAN+rVV10 by our DFT code, on a shifted 2×2×2 mesh, with the ions' part from the harmonic modes at Γ. One soft mode can dominate that part in a cell.", "known_error": "These weren't themselves checked against measurements. In 356 oxide cells both constants were a median 2% above those of a method in VASP, whose static constant erred by about 25% against measured oxides. That one was 1.6 to 1.8 times too high for five of nine films with much La or Zr, and only 0.4 to 0.6 of the four highest measured constants, those of Nb₂O₅, SrTa₂O₆, LaLuO₃ and a bismuth borate.", "electronic_dielectric_constant": 3.31, "static_dielectric_constant": 11.4, "mean_born_charges_e": {"Ga": 2.96, "Ge": 3.38, "O": -1.9}}, "run_times": ["r²SCAN+rVV10 relaxation, perturbation theory with a field and Allen–Feldman sums in our DFT code (99 atoms): 706 s on 16 vCPUs (AMD EPYC)."]}